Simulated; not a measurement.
{"subject": "A step of wet etching: the Si–N bond of Si(NHSiH₃)₂F–NHSiH₃, attacked in water by acetic acid, with 3 further water molecules", "context": "The cluster is a free molecule that stands for one site of silicon nitride, with no lattice to hold it. The etchant is met in etchants and developers with acetic acid. Clusters and etchants are crossed systematically, so this needn't be a workable etch, and one step's rate isn't a film's etch rate.", "cluster_smiles": "F[Si:1](N[SiH3])(N[SiH3])[NH:2][SiH3]", "etchant_smiles": "[OH:3]C(C)=O", "numbered_atoms": "1 is the centre, 2 leaves it, and 3 or an atom like it attacks. Protons on N, O, S and halogens are free to move, so the names are of the starting forms.", "total_charge": 0, "method": {"search": "A learned potential (OrbMol-v2), with a correction for the solvent that we fitted to DFT, searched at random for the complexes, intermediates and saddles, with protons passing directly or by way of the other molecules. It kept only paths on which the named etchant breaks the named bond, though a water may bind the centre too, and which leave the cluster's other bonds whole. So an attack by another of the molecules, on another bond or on a capping group may be faster. Most of that search ran on a quicker network that we taught to copy the potential, which then refined the lowest. All structures are closed shells, so no path by way of radicals, or of the solid's own electrons and holes, was searched.", "structures_and_vibrations": "B3LYP-D4 in PySCF, in a C-PCM continuum of water with SMD's radii (but at least 2 Å for metals), then converged the lowest candidates, followed each saddle downhill to both its ends by relaxations in short steps, and gave the vibrations, by differences of its forces. Its basis is def2-SVP on H to F, and def2-TZVP on heavier atoms without the main groups' f functions, with diffuse functions on N, chalcogens and halogens. Every structure, vibration and energy here is from DFT or beyond. ", "energies": "Final energies are single points by PySCF, in the def2-TZVPD basis with density fitting, in SMD's continuum of water at 25 °C, with SMD18's radii for Br and I and at least 2 Å for each metal. Elements past Kr have def2's scalar-relativistic core potentials, and there is no other relativity, no spin–orbit coupling and no counterpoise correction. The second continuum is C-PCM, with 1.2 times the van der Waals radii (1.32 Å for H, and at least 2.4 Å for metals) and no surface tensions. The values in a vacuum are on the same structures. There most ions with two or more negative charges don't bind their last electrons, which only the basis holds in. CCSD(T) is a composite estimate of its basis limit in a vacuum, with ωB97M-V's solvation energy added: Hartree–Fock in quadruple zeta, MP2's correlation extrapolated from triple and quadruple zeta (both by PySCF), and Psi4's DLPNO-CCSD(T) less its local MP2 in triple zeta, with its normal cut-offs, but for a tight one on pairs and looser ones on triples. The bases are jun-cc-pV(n+d)Z for H, B to F and Al to Cl, cc-pwCVnZ for the d block, and aug-cc-pwCVnZ less its highest diffuse shell for the heavier p block, with core potentials from Cu on. The d block's outer cores and the heavier p block's d shells are correlated, and other cores are frozen. On 14 small reactions of ours, the local approximation was 0.014 eV (0.6% of their mean size) from canonical CCSD(T) on average, and at most 0.04 eV (3%), and bound every complex a little too weakly.", "charges_and_bond_orders": "Charges, Wiberg's bond orders (both in intrinsic atomic orbitals) and frontier levels are ωB97M-V's in SMD. Atoms are numbered by their lines in that point's own structure, and angles are in degrees.", "free_energies": "A free energy adds to each method's energy the zero-point and thermal terms of a rigid rotor and harmonic oscillator, with Grimme's free-rotor entropy for soft modes, at 1 mol/L. Each state is the lowest arrangement that was found for it, with no symmetry number or entropy of conformers, so values are for one bond. Changes of conformer and of hydrogen bonds, the moves of protons away from an intermediate's centre or within the reactants' and products' complexes, and a metal's uptake of water are all taken to be fast.", "barriers_and_rates": "The barrier is the largest rise in free energy along the path, from the separate reactants, their complex, or any intermediate that is reached before that rise's top. B3LYP-D4, with estimated thermal terms, judges which minima off the path are so reached. But where such a minimum seemed deep enough to raise the barrier, and its way in lay within about 30 kJ/mol of that top, ωB97M-V at 25 °C settles it for all methods. Every method's barrier is along the path that is lowest by ωB97M-V, which needn't be its own lowest. Rates are Eyring's, with no tunnelling or recrossing. The continuum is that of pure water at 25 °C at every temperature, which is a rough stand-in for a hot or concentrated bath, and its own entropy is counted in the energy. Bringing molecules together costs a gas's entropy here, so a barrier from the separate reactants probably grows too fast with temperature, by roughly 15 kJ/mol in 100 K, and these rates give no reliable activation energy."}, "known_errors": "These calculations missed their check against measurements, in every method. On 31 measured rates of molecules in water, ωB97M-V's barriers are 13 kJ/mol (17%) off on average, which is over a hundredfold in rate. It orders 49 of 53 clearly different pairs of molecules' rates rightly, but its differences are about as far off as the measured ones are large. Against 19 etch rates of Si, Ge and their compounds, each taken as one site's barrier, it's 27 kJ/mol (30%) off, and orders only 16 of 21 clear pairs rightly, so it doesn't predict selectivities. Its 22 activation energies are 30 kJ/mol (51%) too low on average. No molecule tested an oxidation, fluoride's attack on Si, or any bond of Si or Ge but Si–O, and nothing tested HfO₂, ZrO₂, a low-k film or any III–V compound but AlN. For Si–N bonds, ωB97M-V's barriers are 38 kJ/mol (40%) too low on average against six etch rates of silicon nitride, and they wrongly make it faster than silica in dilute HF. In our own tests, three new searches in place of the one, with an earlier and less thorough way of following them up, moved 102 barriers by 4 kJ/mol (6%) on average, 13 of them by over 10, and by at most 26. Converging and vibrating the structures again in a triple-zeta basis on every atom moved 21 smaller cases' barriers by 1.2 kJ/mol (1.4%) on average, and by at most 4. The forces leave out the grid's response. Adding it, on a finer grid, moved 34 structures' free energies by 0.3 kJ/mol on average (0.4% of a typical barrier), and by at most 3.", "separate_reactants": {"about": "The zero of every level is the cluster alone at 1 mol/L, and the etchant together with its waters at 1 mol/L, each in the continuum.", "cluster": {"centre": "Si2", "centre's_charge": 1.86, "centre's_neighbours": [{"atoms": "Si2–N7", "group": "NH(Si), which leaves", "length_ang": 1.703, "bond_order": 0.79, "charge": -1.2, "hydrogen_bonds_accepted": 0}, {"atoms": "Si2–F1", "group": "F", "length_ang": 1.627, "bond_order": 0.61, "charge": -0.59, "hydrogen_bonds_accepted": 0, "angle_from_the_leaving_atom": 109}, {"atoms": "Si2–N3", "group": "NH(Si)", "length_ang": 1.703, "bond_order": 0.79, "charge": -1.2, "hydrogen_bonds_accepted": 0, "angle_from_the_leaving_atom": 111}, {"atoms": "Si2–N5", "group": "NH(Si)", "length_ang": 1.704, "bond_order": 0.79, "charge": -1.2, "hydrogen_bonds_accepted": 0, "angle_from_the_leaving_atom": 110}], "highest_filled_eV": -10.02, "lowest_empty_eV": 0.86}, "etchant_with_its_waters": {"molecules": "C₂H₄O₂ + 3 H₂O", "highest_filled_eV": -10.681}}, "mechanism": "associative: the centre takes a new group, and the bond breaks afterwards", "lowest_path_found": [{"point": "the reactants' complex", "molecules": "Si₄H₁₂N₃F + C₂H₄O₂ + 3 H₂O", "free_energy_at_25_C_kJ_per_mol": {"ωB97M-V": 26.7, "PBE0-D3(BJ)": 24.7, "r²SCAN-D4": 24.1, "LC-ωPBE-D3(BJ)": 27.0, "ωB97M-V in C-PCM": 40.5}, "energy_without_thermal_terms_by_ωB97M-V_kJ_per_mol": -33.4, "centre": "Si2", "centre's_charge": 1.84, "centre's_neighbours": [{"atoms": "Si2–N7", "group": "NH(Si), which leaves", "length_ang": 1.7, "bond_order": 0.81, "charge": -1.19, "hydrogen_bonds_accepted": 0}, {"atoms": "Si2–F1", "group": "F", "length_ang": 1.627, "bond_order": 0.61, "charge": -0.59, "hydrogen_bonds_accepted": 0, "angle_from_the_leaving_atom": 110}, {"atoms": "Si2–N3", "group": "NH(Si)", "length_ang": 1.713, "bond_order": 0.78, "charge": -1.19, "hydrogen_bonds_accepted": 1, "angle_from_the_leaving_atom": 111}, {"atoms": "Si2–N5", "group": "NH(Si)", "length_ang": 1.708, "bond_order": 0.78, "charge": -1.2, "hydrogen_bonds_accepted": 0, "angle_from_the_leaving_atom": 110}]}, {"point": "saddle 1", "what": "Between the two ends of its descents, Si2–O12 forms.", "unstable_mode_per_cm": "58i", "that_mode_mostly_changes": ["Si2–O12"], "free_energy_at_25_C_kJ_per_mol": {"ωB97M-V": 54.3, "PBE0-D3(BJ)": 54.8, "r²SCAN-D4": 50.8, "LC-ωPBE-D3(BJ)": 55.7, "ωB97M-V in C-PCM": 61.9}, "energy_without_thermal_terms_by_ωB97M-V_kJ_per_mol": -8.3, "centre": "Si2", "centre's_charge": 1.84, "centre's_neighbours": [{"atoms": "Si2–N7", "group": "NH₂(Si), which leaves", "length_ang": 1.811, "bond_order": 0.58, "charge": -0.99, "hydrogen_bonds_accepted": 0}, {"atoms": "Si2–F1", "group": "F", "length_ang": 1.636, "bond_order": 0.59, "charge": -0.59, "hydrogen_bonds_accepted": 0, "angle_from_the_leaving_atom": 97}, {"atoms": "Si2–N3", "group": "NH(Si)", "length_ang": 1.69, "bond_order": 0.83, "charge": -1.18, "hydrogen_bonds_accepted": 0, "angle_from_the_leaving_atom": 114}, {"atoms": "Si2–N5", "group": "NH(Si)", "length_ang": 1.686, "bond_order": 0.84, "charge": -1.19, "hydrogen_bonds_accepted": 0, "angle_from_the_leaving_atom": 112}, {"atoms": "Si2–O12", "group": "O(C)", "length_ang": 2.642, "bond_order": 0.1, "charge": -0.68, "hydrogen_bonds_accepted": 0, "angle_from_the_leaving_atom": 78}], "other_imaginary_modes_counted_as_real_per_cm": ["14i"]}, {"point": "intermediate 1", "what": "an adduct", "molecules": "Si₄C₂H₁₆N₃O₂F + 3 H₂O", "free_energy_at_25_C_kJ_per_mol": {"ωB97M-V": 25.1, "PBE0-D3(BJ)": 26.5, "r²SCAN-D4": 24.4, "LC-ωPBE-D3(BJ)": 23.4, "ωB97M-V in C-PCM": 33.0}, "energy_without_thermal_terms_by_ωB97M-V_kJ_per_mol": -52.4, "note": "It's the same molecule as intermediate 2, but for its conformer and any protons away from the centre, with a like group named as the one that leaves. So no saddle need be crossed between them.", "centre": "Si2", "centre's_charge": 1.79, "centre's_neighbours": [{"atoms": "Si2–N7", "group": "NH₂(Si), which leaves", "length_ang": 1.857, "bond_order": 0.53, "charge": -0.96, "hydrogen_bonds_accepted": 0}, {"atoms": "Si2–F1", "group": "F", "length_ang": 1.7, "bond_order": 0.5, "charge": -0.65, "hydrogen_bonds_accepted": 0, "angle_from_the_leaving_atom": 89}, {"atoms": "Si2–N3", "group": "NH(Si)", "length_ang": 1.732, "bond_order": 0.78, "charge": -1.16, "hydrogen_bonds_accepted": 1, "angle_from_the_leaving_atom": 118}, {"atoms": "Si2–N5", "group": "NH(Si)", "length_ang": 1.719, "bond_order": 0.79, "charge": -1.17, "hydrogen_bonds_accepted": 0, "angle_from_the_leaving_atom": 114}, {"atoms": "Si2–O12", "group": "O(C)", "length_ang": 1.872, "bond_order": 0.41, "charge": -0.64, "hydrogen_bonds_accepted": 0, "angle_from_the_leaving_atom": 90}]}, {"point": "saddle 2", "what": "Between the two ends of its descents, Si2–N7 breaks.", "unstable_mode_per_cm": "103i", "that_mode_mostly_changes": ["Si2–N7"], "free_energy_at_25_C_kJ_per_mol": {"ωB97M-V": 39.9, "PBE0-D3(BJ)": 48.3, "r²SCAN-D4": 42.9, "LC-ωPBE-D3(BJ)": 46.5, "ωB97M-V in C-PCM": 42.8}, "energy_without_thermal_terms_by_ωB97M-V_kJ_per_mol": -19.7, "centre": "Si2", "centre's_charge": 1.85, "centre's_neighbours": [{"atoms": "Si2–N7", "group": "NH₂(Si), which leaves", "length_ang": 2.618, "bond_order": 0.15, "charge": -1.0, "hydrogen_bonds_accepted": 0}, {"atoms": "Si2–F1", "group": "F", "length_ang": 1.615, "bond_order": 0.63, "charge": -0.57, "hydrogen_bonds_accepted": 0, "angle_from_the_leaving_atom": 77}, {"atoms": "Si2–N3", "group": "NH(Si)", "length_ang": 1.698, "bond_order": 0.83, "charge": -1.17, "hydrogen_bonds_accepted": 0, "angle_from_the_leaving_atom": 82}, {"atoms": "Si2–N5", "group": "NH(Si)", "length_ang": 1.695, "bond_order": 0.8, "charge": -1.2, "hydrogen_bonds_accepted": 0, "angle_from_the_leaving_atom": 84}, {"atoms": "Si2–O9", "group": "O(C)", "length_ang": 1.727, "bond_order": 0.56, "charge": -0.66, "hydrogen_bonds_accepted": 0, "angle_from_the_leaving_atom": 171}]}, {"point": "the products' complex", "molecules": "Si₃C₂H₁₃N₂O₃F + SiH₅N + 2 H₂O", "free_energy_at_25_C_kJ_per_mol": {"ωB97M-V": -7.3, "PBE0-D3(BJ)": -4.7, "r²SCAN-D4": -13.1, "LC-ωPBE-D3(BJ)": -6.1, "ωB97M-V in C-PCM": -3.7}, "energy_without_thermal_terms_by_ωB97M-V_kJ_per_mol": -76.7, "centre": "Si2", "centre's_charge": 1.84, "centre's_neighbours": [{"atoms": "Si2–N7", "group": "NH₂(Si), which leaves", "length_ang": 3.943, "bond_order": 0, "charge": -1.02, "hydrogen_bonds_accepted": 1}, {"atoms": "Si2–F1", "group": "F", "length_ang": 1.643, "bond_order": 0.58, "charge": -0.6, "hydrogen_bonds_accepted": 0}, {"atoms": "Si2–N3", "group": "NH₂(Si)", "length_ang": 1.936, "bond_order": 0.47, "charge": -0.95, "hydrogen_bonds_accepted": 0}, {"atoms": "Si2–N5", "group": "NH(Si)", "length_ang": 1.715, "bond_order": 0.8, "charge": -1.18, "hydrogen_bonds_accepted": 0}, {"atoms": "Si2–O12", "group": "O(C)", "length_ang": 1.836, "bond_order": 0.47, "charge": -0.64, "hydrogen_bonds_accepted": 0}, {"atoms": "Si2–O15", "group": "OH", "length_ang": 1.663, "bond_order": 0.71, "charge": -0.89, "hydrogen_bonds_accepted": 1}]}], "barrier": {"at_25_C_kJ_per_mol": {"ωB97M-V": 54.3, "PBE0-D3(BJ)": 54.8, "r²SCAN-D4": 50.8, "LC-ωPBE-D3(BJ)": 55.7, "ωB97M-V in C-PCM": 61.9}, "range_over_the_methods_kJ_per_mol": 11.1, "that_range_as_percent_of_ωB97M-V's_barrier": 20, "by_ωB97M-V_it_runs": "from the separate reactants to saddle 1", "its_parts_by_ωB97M-V_kJ_per_mol": {"energy_in_a_vacuum": -17.6, "the_continuum": 9.3, "zero_point_energy": 6.6, "thermal_enthalpy": -0.1, "minus_T_times_entropy": 56.1}, "the_same_rise_by_the_structures'_B3LYP-D4_kJ_per_mol": 53.5}, "rates": [{"celsius": 25, "barrier_by_ωB97M-V_kJ_per_mol": 54.3, "log10_of_the_rate_per_second_with_1_mol_per_L_of_etchant": {"ωB97M-V": 3.3, "PBE0-D3(BJ)": 3.2, "r²SCAN-D4": 3.9, "LC-ωPBE-D3(BJ)": 3.0, "ωB97M-V in C-PCM": 2.0}, "log10_of_the_dilute_rate_constant_from_the_separate_reactants_by_ωB97M-V_L_per_mol_s": 3.3}, {"celsius": 80, "barrier_by_ωB97M-V_kJ_per_mol": 65.0, "log10_of_the_rate_per_second_with_1_mol_per_L_of_etchant": {"ωB97M-V": 3.3, "PBE0-D3(BJ)": 3.2, "r²SCAN-D4": 3.8, "LC-ωPBE-D3(BJ)": 3.0, "ωB97M-V in C-PCM": 2.1}}], "another_path": {"mechanism": "associative: the centre takes a new group, and the bond breaks afterwards", "points": ["the reactants' complex", {"point": "saddle 3", "what": "Between the two ends of its descents, Si2–O12 forms and H28 moves from O9 to N5.", "unstable_mode_per_cm": "302i", "that_mode_mostly_changes": ["N5–H28", "O9–H28"], "free_energy_at_25_C_kJ_per_mol": {"ωB97M-V": 57.4, "PBE0-D3(BJ)": 56.8, "r²SCAN-D4": 52.5, "LC-ωPBE-D3(BJ)": 57.2, "ωB97M-V in C-PCM": 66.2}, "energy_without_thermal_terms_by_ωB97M-V_kJ_per_mol": -7.7, "centre": "Si2", "centre's_charge": 1.81, "centre's_neighbours": [{"atoms": "Si2–N7", "group": "NH(Si), which leaves", "length_ang": 1.726, "bond_order": 0.78, "charge": -1.16, "hydrogen_bonds_accepted": 1}, {"atoms": "Si2–F1", "group": "F", "length_ang": 1.664, "bond_order": 0.56, "charge": -0.62, "hydrogen_bonds_accepted": 0, "angle_from_the_leaving_atom": 97}, {"atoms": "Si2–N3", "group": "NH(Si)", "length_ang": 1.711, "bond_order": 0.8, "charge": -1.18, "hydrogen_bonds_accepted": 0, "angle_from_the_leaving_atom": 125}, {"atoms": "Si2–N5", "group": "NH(Si)", "length_ang": 1.772, "bond_order": 0.66, "charge": -1.12, "hydrogen_bonds_accepted": 1, "angle_from_the_leaving_atom": 116}, {"atoms": "Si2–O12", "group": "O(C)", "length_ang": 2.254, "bond_order": 0.2, "charge": -0.57, "hydrogen_bonds_accepted": 0, "angle_from_the_leaving_atom": 81}], "other_changing_bonds": [{"atoms": "N5–H28", "length_ang": 1.437, "bond_order": 0.29}, {"atoms": "O9–H28", "length_ang": 1.111, "bond_order": 0.53}]}, {"point": "intermediate 2", "what": "an adduct", "molecules": "Si₄C₂H₁₆N₃O₂F + 3 H₂O", "free_energy_at_25_C_kJ_per_mol": {"ωB97M-V": 25.6, "PBE0-D3(BJ)": 27.0, "r²SCAN-D4": 25.0, "LC-ωPBE-D3(BJ)": 23.9, "ωB97M-V in C-PCM": 33.4}, "energy_without_thermal_terms_by_ωB97M-V_kJ_per_mol": -52.3, "note": "It's the same molecule as intermediate 1, but for its conformer and any protons away from the centre, with a like group named as the one that leaves. So no saddle need be crossed between them.", "centre": "Si2", "centre's_charge": 1.79, "centre's_neighbours": [{"atoms": "Si2–N7", "group": "NH(Si), which leaves", "length_ang": 1.733, "bond_order": 0.78, "charge": -1.16, "hydrogen_bonds_accepted": 1}, {"atoms": "Si2–F1", "group": "F", "length_ang": 1.7, "bond_order": 0.5, "charge": -0.65, "hydrogen_bonds_accepted": 0, "angle_from_the_leaving_atom": 93}, {"atoms": "Si2–N3", "group": "NH(Si)", "length_ang": 1.719, "bond_order": 0.79, "charge": -1.17, "hydrogen_bonds_accepted": 0, "angle_from_the_leaving_atom": 128}, {"atoms": "Si2–N5", "group": "NH₂(Si)", "length_ang": 1.856, "bond_order": 0.54, "charge": -0.96, "hydrogen_bonds_accepted": 0, "angle_from_the_leaving_atom": 117}, {"atoms": "Si2–O12", "group": "O(C)", "length_ang": 1.873, "bond_order": 0.41, "charge": -0.64, "hydrogen_bonds_accepted": 0, "angle_from_the_leaving_atom": 89}]}, "intermediate 1", "saddle 2", "the products' complex"], "barrier_at_25_C_kJ_per_mol": {"ωB97M-V": 57.4, "PBE0-D3(BJ)": 56.8, "r²SCAN-D4": 52.5, "LC-ωPBE-D3(BJ)": 57.2, "ωB97M-V in C-PCM": 66.2}}, "net_reaction": {"about": "That bond's reaction with the neutral reagent, between separate molecules in the continuum with no explicit water, each at 1 mol/L but for water, which is pure. Against eight measured equilibria, ωB97M-V's net reactions are 28 kJ/mol (109%) too favourable for the four in which HF replaces a borate's OH, and 6 (47%) off on average for the rest.", "smiles": "CC(=O)O + F[Si](N[SiH3])(N[SiH3])N[SiH3] >> CC(=O)O[Si](F)(N[SiH3])N[SiH3] + N[SiH3]", "free_energy_at_25_C_kJ_per_mol": {"ωB97M-V": -12.3, "PBE0-D3(BJ)": -5.3, "r²SCAN-D4": -13.5, "LC-ωPBE-D3(BJ)": -4.5, "CCSD(T)": -12.9, "ωB97M-V in C-PCM": -14.3}, "energy_without_thermal_terms_by_ωB97M-V_kJ_per_mol": -12.9}, "other_saddles_or_held_points": {"about": "These are the structures' own B3LYP-D4 energies, with no thermal terms, above the reactants' complex. None is on the paths above.", "list": [{"between": ["an adduct", "an adduct"], "is_a_saddle": true, "energy_kJ_per_mol": 2.4, "changing_bonds_ang": ["O–H 1.25", "O–H 1.16"]}, {"between": ["intermediate 1", "an adduct"], "is_a_saddle": true, "energy_kJ_per_mol": 21.7, "changing_bonds_ang": ["N–H 1.40", "O–H 1.14"]}, {"between": ["an adduct", "an adduct"], "is_a_saddle": true, "energy_kJ_per_mol": 22.6, "changing_bonds_ang": ["N–H 1.36", "O–H 1.17"]}, {"between": ["intermediate 2", "an adduct"], "is_a_saddle": true, "energy_kJ_per_mol": 23.0, "changing_bonds_ang": ["N–H 1.39", "O–H 1.15"]}, {"between": ["the reactants' complex", "an adduct"], "is_a_saddle": true, "energy_kJ_per_mol": 31.8, "changing_bonds_ang": ["Si–O 2.64"]}, {"between": ["the reactants' complex", "an adduct"], "is_a_saddle": true, "energy_kJ_per_mol": 32.6, "changing_bonds_ang": ["Si–O 2.03", "O–H 1.15", "O–H 1.28"]}]}, "starts_in_the_search": 8726, "series": ["SiF–NHSiH₃, with F or NHSiH₃ on the centre, in which what changes is the number of NHSiH₃ groups on the centre", "Si(NHSiH₃)₂F–NHSiH₃ with each etchant"], "structures_ang": {"the separate cluster": ["F 2.335 0.497 1.567", "Si 1.005 0.212 0.675", "N 0.763 -1.472 0.594", "Si -0.725 -2.318 0.884", "N 1.253 0.856 -0.883", "Si 0.947 0.055 -2.392", "N -0.323 0.971 1.425", "Si -1.495 1.994 0.653", "H 1.566 -2.056 0.354", "H -1.124 -2.294 2.315", "H -0.524 -3.727 0.468", "H -1.836 -1.725 0.099", "H 1.613 1.810 -0.951", "H 1.922 -1.033 -2.667", "H 1.054 1.072 -3.465", "H -0.410 -0.544 -2.410", "H -0.460 0.817 2.426", "H -0.924 3.302 0.241", "H -2.584 2.236 1.629", "H -2.053 1.347 -0.560"], "the reactants' complex": ["F 1.342 2.400 1.160", "Si 0.541 1.642 -0.036", "N -1.085 1.509 0.487", "Si -2.176 2.809 0.871", "N 0.739 2.626 -1.418", "Si -0.311 2.815 -2.786", "N 1.228 0.109 -0.298", "Si 1.962 -0.456 -1.764", "O -0.863 -2.356 1.015", "C -1.438 -2.149 -0.161", "C -1.178 -3.243 -1.154", "O -2.107 -1.149 -0.401", "O -0.885 -0.408 2.723", "O 1.892 -2.848 1.492", "O 1.807 -0.659 3.176", "H -1.540 0.647 0.152", "H -3.216 2.321 1.809", "H -1.390 3.895 1.502", "H -2.855 3.357 -0.333", "H 1.627 3.130 -1.478", "H 0.435 2.593 -4.050", "H -1.396 1.814 -2.664", "H -0.912 4.173 -2.847", "H 1.181 -0.568 0.464", "H 3.190 0.305 -2.110", "H 2.317 -1.880 -1.567", "H 1.033 -0.342 -2.918", "H -0.966 -1.569 1.663", "H -0.101 -3.258 -1.388", "H -1.753 -3.076 -2.072", "H -1.432 -4.219 -0.714", "H 0.078 -0.430 2.961", "H -0.975 0.380 2.146", "H 2.045 -3.687 1.953", "H 0.943 -2.859 1.253", "H 2.284 0.066 2.745", "H 1.935 -1.438 2.582"], "saddle 1": ["F -1.296 -2.398 -0.369", "Si -0.858 -0.954 0.260", "N -2.194 -0.579 1.225", "Si -3.568 -1.575 1.611", "N 0.676 -1.198 0.917", "Si 1.420 -0.575 2.352", "N -0.794 -0.028 -1.296", "Si -2.334 0.696 -1.916", "O 0.856 2.008 -0.668", "C 0.425 2.253 0.511", "C 0.952 3.487 1.208", "O -0.415 1.515 1.090", "O 0.545 -1.689 -3.133", "O 2.579 -1.906 -1.327", "O 3.247 0.717 -1.028", "H -2.162 0.334 1.677", "H -4.403 -0.805 2.562", "H -4.367 -1.896 0.403", "H -3.159 -2.857 2.237", "H 1.318 -1.700 0.290", "H 2.342 -1.618 2.871", "H 2.230 0.648 2.123", "H 0.383 -0.292 3.369", "H -0.368 -0.653 -2.032", "H -2.692 1.805 -1.015", "H -3.356 -0.368 -1.923", "H -2.041 1.174 -3.282", "H -0.087 0.767 -1.155", "H 2.049 3.522 1.128", "H 0.557 4.380 0.696", "H 0.650 3.515 2.263", "H 1.319 -1.862 -2.539", "H 3.770 0.858 -0.225", "H 3.370 -2.420 -1.551", "H 2.888 -0.968 -1.222", "H 2.406 1.210 -0.870", "H 0.112 -2.548 -3.243"], "intermediate 1": ["F -1.443 -2.374 0.086", "Si -0.879 -0.810 0.441", "N 0.482 -1.410 1.328", "Si 1.468 -0.553 2.480", "N -2.399 -0.286 1.051", "Si -2.842 1.237 1.746", "N -0.659 -0.528 -1.381", "Si -2.147 0.004 -2.271", "O 0.980 1.656 -0.920", "C 0.461 1.828 0.196", "C 0.615 3.112 0.959", "O -0.275 0.929 0.781", "O 3.374 0.316 -1.514", "O 2.504 -2.188 -0.730", "O 0.612 -2.769 -2.607", "H 0.421 -2.413 1.510", "H 0.685 0.177 3.509", "H 2.300 -1.576 3.163", "H 2.371 0.413 1.811", "H -3.122 -1.003 1.074", "H -4.274 1.110 2.128", "H -2.078 1.584 2.970", "H -2.730 2.372 0.797", "H -0.288 -1.400 -1.829", "H -2.503 1.339 -1.760", "H -3.201 -0.997 -2.027", "H -1.774 0.057 -3.700", "H 0.078 0.197 -1.511", "H 1.375 3.754 0.498", "H -0.356 3.633 0.955", "H 0.869 2.901 2.007", "H 2.561 0.833 -1.332", "H 1.361 -2.663 -1.965", "H 1.860 -1.932 -0.036", "H 2.865 -1.325 -1.044", "H 0.215 -3.627 -2.392", "H 3.513 0.400 -2.469"], "saddle 2": ["F 0.640 -1.600 0.493", "Si 0.754 -0.016 0.200", "N 2.281 0.630 -0.170", "Si 3.308 1.570 0.876", "N -0.681 0.598 -0.461", "Si -1.223 2.238 -0.500", "N 1.053 -1.080 -2.173", "Si 0.529 0.005 -3.437", "O 0.792 0.580 1.820", "C -0.067 0.507 2.822", "C 0.323 1.352 3.999", "O -1.082 -0.180 2.787", "O -0.889 -3.457 -2.252", "O -2.468 -2.169 1.452", "O -2.590 -1.593 -1.187", "H 2.642 0.498 -1.110", "H 3.742 0.819 2.079", "H 4.509 1.905 0.069", "H 2.673 2.833 1.323", "H -1.340 -0.099 -0.832", "H -0.097 3.099 -0.064", "H -2.380 2.473 0.404", "H -1.643 2.628 -1.870", "H 2.031 -1.372 -2.228", "H 1.040 1.369 -3.158", "H 1.028 -0.393 -4.783", "H -0.949 0.009 -3.470", "H -0.771 -4.132 -1.567", "H 1.333 1.068 4.332", "H 0.369 2.406 3.681", "H -0.395 1.236 4.819", "H -1.560 -2.835 -1.880", "H 0.487 -1.936 -2.116", "H -1.945 -1.452 1.874", "H -3.303 -2.195 1.944", "H -2.650 -1.806 -0.219", "H -3.503 -1.510 -1.499"], "the products' complex": ["F -0.657 -0.023 2.089", "Si -0.511 0.436 0.518", "N 1.394 0.131 0.671", "Si 2.357 1.264 1.677", "N -0.672 -0.743 -0.717", "Si -2.112 -1.257 -1.536", "N 1.691 -2.669 1.546", "Si 2.380 -3.553 0.216", "O -2.700 2.847 0.355", "C -3.121 1.681 0.420", "C -4.588 1.356 0.435", "O -2.335 0.642 0.476", "O 2.537 0.322 -2.013", "O 1.203 2.725 -2.002", "O -0.197 2.052 0.282", "H 1.811 0.123 -0.283", "H 2.763 2.402 0.830", "H 1.552 1.704 2.832", "H 3.553 0.525 2.144", "H 1.524 -0.848 1.026", "H -2.816 -0.152 -2.234", "H -3.090 -1.940 -0.652", "H -1.668 -2.236 -2.563", "H 0.723 -2.890 1.789", "H 1.546 -3.282 -0.981", "H 3.755 -3.041 0.007", "H 2.450 -5.027 0.409", "H 0.713 2.559 -1.162", "H -4.819 0.686 -0.408", "H -4.827 0.811 1.361", "H -5.194 2.267 0.368", "H 2.240 -2.647 2.409", "H 2.087 1.196 -2.117", "H 2.076 -0.272 -2.625", "H 1.802 3.460 -1.803", "H -1.023 2.600 0.276", "H 0.173 -1.209 -1.040"], "saddle 3": ["F -1.672 -2.517 -0.499", "Si -0.411 -1.435 -0.406", "N 0.878 -2.560 -0.397", "Si 2.607 -2.427 -0.385", "N -0.777 -0.753 1.188", "Si -0.310 -1.669 2.625", "N -0.865 -0.476 -1.768", "Si 0.096 0.478 -2.869", "O 0.620 1.360 1.180", "C 1.474 1.039 0.255", "C 2.642 1.946 0.055", "O 1.327 0.000 -0.423", "O -2.735 1.630 -0.779", "O -3.602 0.162 1.361", "O -1.112 3.526 0.453", "H 0.548 -3.525 -0.444", "H 3.102 -3.829 -0.322", "H 3.175 -1.809 -1.607", "H 3.139 -1.711 0.799", "H -1.780 -0.496 1.249", "H -0.723 -3.090 2.544", "H -0.974 -1.029 3.784", "H 1.159 -1.588 2.774", "H -1.678 -0.884 -2.235", "H 0.391 1.827 -2.333", "H -0.748 0.644 -4.081", "H 1.365 -0.170 -3.274", "H -0.083 0.503 1.255", "H 3.097 1.778 -0.928", "H 2.340 2.995 0.179", "H 3.384 1.713 0.838", "H -2.086 0.964 -1.090", "H -2.187 2.334 -0.358", "H -3.395 0.718 0.567", "H -4.224 -0.508 1.042", "H -0.453 2.911 0.830", "H -1.528 3.947 1.221"], "intermediate 2": ["F -1.577 -2.277 -0.389", "Si -0.259 -1.204 -0.383", "N 0.905 -2.467 -0.307", "Si 2.634 -2.376 -0.320", "N -0.826 -0.588 1.274", "Si -0.266 -1.556 2.701", "N -0.828 -0.356 -1.782", "Si 0.084 0.674 -2.851", "O 0.737 1.682 1.053", "C 1.502 1.096 0.268", "C 2.872 1.620 -0.052", "O 1.195 -0.024 -0.316", "O -2.917 1.534 -0.791", "O -3.632 -0.081 1.288", "O -1.329 3.460 0.400", "H 0.518 -3.409 -0.336", "H 3.116 -3.783 -0.279", "H 3.193 -1.745 -1.542", "H 3.197 -1.674 0.859", "H -1.872 -0.527 1.289", "H -0.703 -2.949 2.503", "H -0.910 -0.951 3.886", "H 1.200 -1.425 2.763", "H -1.604 -0.835 -2.243", "H 0.378 1.984 -2.223", "H -0.772 0.905 -4.041", "H 1.365 0.076 -3.303", "H -0.483 0.389 1.388", "H 3.047 1.587 -1.137", "H 3.002 2.639 0.330", "H 3.614 0.955 0.420", "H -2.223 0.930 -1.131", "H -2.407 2.261 -0.361", "H -3.498 0.531 0.518", "H -4.193 -0.794 0.949", "H -0.575 2.893 0.664", "H -1.683 3.807 1.233"]}, "run_times": ["search by a learned potential (OrbMol-v2) plus a model of solvation (37 atoms): 1,108 s on 32 vCPUs (AMD EPYC).", "convergence of saddles, with the descents to their ends, by B3LYP-D4 in C-PCM water, in PySCF, 9 runs (37 atoms): 1,019 to 1,850 s each on 16 vCPUs (AMD EPYC, Intel Xeon).", "relaxation of the lowest candidates by B3LYP-D4 in C-PCM water, in PySCF, 4 runs (37 atoms): 764 to 945 s each on 16 vCPUs (AMD EPYC, Intel Xeon).", "vibrations by B3LYP-D4 in C-PCM water, in PySCF, 7 runs (37 atoms): 1,406 to 2,055 s each on 32 vCPUs (AMD EPYC, Intel Xeon).", "def2-TZVPD single points in PySCF, in four functionals in SMD water, and in ωB97M-V also in C-PCM and a vacuum, 9 runs (37 atoms): 1,186 to 1,604 s each on 8 vCPUs (AMD EPYC, Intel Xeon).", "search by a learned potential (OrbMol-v2) plus a model of solvation, 3 runs (17 to 21 atoms): 217 to 685 s each on 16 vCPUs (AMD EPYC, Intel Xeon).", "relaxation of the lowest candidates by B3LYP-D4 in C-PCM water, in PySCF, 2 runs (20 to 21 atoms): 279 to 362 s each on 8 vCPUs (AMD EPYC, Intel Xeon).", "vibrations by B3LYP-D4 in C-PCM water, in PySCF, 3 runs (17 to 21 atoms): 131 to 470 s each on 16 vCPUs (AMD EPYC, Intel Xeon).", "relaxation of the lowest candidates by B3LYP-D4 in C-PCM water, in PySCF, 3 runs (7 to 17 atoms): 19 to 272 s each on 4 vCPUs (AMD EPYC).", "search by a learned potential (OrbMol-v2) plus a model of solvation, 2 runs (7 to 8 atoms): 22 s each on 4 vCPUs (AMD EPYC).", "vibrations by B3LYP-D4 in C-PCM water, in PySCF, 2 runs (7 to 8 atoms): 32 to 50 s each on 4 vCPUs (AMD EPYC).", "def2-TZVPD single points in PySCF, in four functionals in SMD water, and in ωB97M-V also in C-PCM and a vacuum, 5 runs (7 to 21 atoms): 44 to 491 s each on 4 vCPUs (AMD EPYC)."]}